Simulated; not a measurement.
{"material": "amorphous SiO₂/largely crystalline HfO₂ with an oxide layer of 50% Ge and 50% Li, at 3.6×10¹⁴ cations/cm²", "family": "thinner and thicker dipole layers between amorphous silica and largely crystalline hafnia", "design": {"dopant": "Li", "codopant": "Ge", "share": 50, "cations": 4}, "added_cations_1e14_per_cm2": {"Ge": 1.81, "Li": 1.81}, "method": "Learned potentials made this structure. NEP89 quenched the two films, and PET-MAD relaxed them, and then, with every mass set to 25 u, melted the middle of the stack at 5000 K, held it at 3200 K for 4.5 ps, cooled it to 1400 K in 9 ps and then to 100 K, and relaxed it. r²SCAN at 500 eV (PAW, Γ point, dipole correction) then relaxed it for up to 12 steps, towards 0.12 eV/Å. Atoms tagged 0 stayed where the potentials put them, and those tagged 2 moved as one body. The undoped stacks' and crystalline oxides' values were calculated beforehand in the DFT code, with the same PAW files. A threshold shift is the vacuum step of a blank, which is the same stack with a layer of HfO₂, less this stack's. The blank's layer has as many cations as this one. What HSE06 adds to the blank is taken from a blank with eight. No cell was tested for whether bonds still join the silica to the hafnia.", "check_against_measurements": "At this dose the method failed its check. With La, Al and Y, mean shifts from the blank were 0.165 V off, where predicting no shift gives 0.166, though the three came out in the measured order. From the stack with no layer, which wasn't the check's zero, they were 0.05 V off. The measured values were interpolated or scaled from other doses, and the other elements and quantities are unchecked at this one. No measured shift was compared for Ge. No measured shift was compared for Li.", "limits": "There is no silicon channel, gate metal or fixed charge, and the layer was put at the interface by hand. The potentials have no explicit long-range electrostatics. PET-MAD's energies favour large dipoles more than r²SCAN's do, so it probably exaggerates differences between layers. The slab's free faces can set its gap. The melt's height is fixed by an assumed volume for each oxide, which the added thickness mostly repeats.", "note": "This is one small glass. Its step scatters from glass to glass by 0.6 to 1.2 V, depending on the layer, so only the mean of many is a prediction. A state's shares are as the DFT code divides it among the atoms, and another division would give other shares.", "zero_of_the_shifts": "The blank only adds HfO₂ to HfO₂, which should shift nothing, yet its vacuum step lies 0.21 ± 0.05 V from that of the stack with no layer, for an unknown cause. So the zero of these shifts is unsure by about that much, and those from the blank were mostly more negative than the measured ones.", "threshold_shift_of_all_cells_V": {"mean": -0.476, "standard_error": 0.076, "cells": 126, "mean_from_the_stack_with_no_layer": -0.257}, "r2SCAN": {"vacuum_step_hafnia_less_silica_eV": -0.537, "slab_gap_eV": 4.21, "highest_filled_state_shares": {"Si": 0.0, "O": 0.95, "Hf": 0.05, "Ge": 0.0, "Li": 0.0}, "lowest_empty_state_shares": {"Si": 0.0, "O": 0.4, "Hf": 0.59, "Ge": 0.0, "Li": 0.0}, "threshold_shift_V": -1.04, "largest_force_left_eV_per_angstrom": 0.081, "dopants": {"Ge": {"effective_coordination_number": 4.46, "oxygen_bond_angstrom": 1.77, "share_of_its_oxygens_on_Si": 0.78, "share_of_its_oxygens_on_Hf": 0.56}, "Li": {"effective_coordination_number": 3.59, "oxygen_bond_angstrom": 2.067, "share_of_its_oxygens_on_Si": 0.56, "share_of_its_oxygens_on_Hf": 0.44}}, "Si_O_Si_bridges": 39, "oxygens_on_one_Si": 19, "O_O_bonds": 0}, "structure_from_the_learned_potentials": {"cell_angstrom": [10.5, 10.5, 27.0], "elements": "Si O O O O Si O Si O O O O O O O O Si O O O O Si Si O Si Si Si Si O O O O O O O O O Si O O O Si Si O O O Si O Si Si Si Si O O Si O O O O O O O Si Si O O Si Si O Si O O O O O O O Hf O O O O O O Hf Hf Hf Hf Hf Hf Hf O O Hf Hf Hf Hf Hf Hf Hf Hf Hf Hf O O O O O Hf O O O Hf O O Hf O O O O O O O O O O O O O Hf O O Hf O O O O O Hf O O O O O O O O Ge Ge O Li O Li", "tags": "000001100110010111111111100010001000000110111110011101001001010011111110221112121112121112222121111112212212211121221112221222122211222211122112111111111", "positions_angstrom": [[9.438, 1.567, 7.195], [3.667, 6.087, 7.354], [10.252, 8.343, 5.574], [7.912, 2.169, 7.348], [0.241, 3.894, 8.476], [0.448, 8.85, 14.654], [7.339, 8.787, 13.04], [0.986, 3.529, 7.102], [6.335, 0.138, 7.109], [6.515, 5.394, 11.374], [6.053, 10.16, 11.016], [3.45, 8.221, 8.878], [4.907, 9.695, 5.217], [1.708, 2.177, 10.324], [9.073, 8.654, 8.074], [2.073, 0.64, 12.389], [0.986, 7.282, 10.961], [6.723, 1.966, 11.769], [1.24, 6.01, 9.94], [5.047, 1.502, 13.7], [2.307, 8.058, 11.402], [6.276, 6.778, 10.583], [6.516, 2.406, 13.408], [1.873, 3.074, 15.119], [10.428, 5.13, 9.51], [6.342, 1.71, 7.464], [2.511, 9.424, 8.287], [1.383, 8.343, 5.778], [10.29, 1.792, 13.337], [2.467, 2.821, 7.225], [5.47, 8.047, 7.158], [5.261, 2.635, 6.648], [5.577, 3.821, 13.493], [9.355, 0.16, 6.414], [1.267, 4.969, 6.428], [10.402, 2.577, 6.339], [9.43, 6.233, 8.814], [3.481, 10.419, 5.629], [10.253, 1.352, 8.589], [1.731, 10.261, 9.399], [5.403, 6.452, 9.269], [2.72, 5.62, 6.108], [5.994, 9.127, 12.267], [9.755, 4.654, 10.989], [6.08, 1.697, 9.121], [5.389, 7.754, 11.566], [2.784, 1.898, 11.545], [7.583, 8.795, 5.829], [6.082, 9.27, 6.294], [5.76, 1.225, 10.653], [4.726, 6.066, 14.877], [9.056, 7.702, 9.358], [2.229, 6.995, 5.344], [10.282, 0.608, 11.071], [9.071, 9.065, 6.485], [2.196, 9.582, 5.059], [7.889, 3.493, 13.212], [1.453, 8.596, 7.384], [3.56, 4.339, 5.441], [7.63, 7.586, 10.135], [3.37, 10.364, 7.27], [10.277, 8.18, 10.323], [4.518, 7.212, 8.166], [3.714, 2.834, 6.128], [0.047, 9.666, 13.291], [0.388, 6.653, 12.328], [0.454, 0.515, 12.568], [9.883, 5.416, 12.502], [2.92, 3.099, 12.571], [0.738, 0.978, 9.792], [4.179, 1.467, 10.871], [3.457, 1.497, 5.198], [0.287, 9.801, 19.914], [3.792, 2.027, 20.123], [2.747, 6.222, 17.552], [9.843, 2.993, 15.977], [4.805, 9.378, 13.408], [7.29, 0.555, 21.503], [5.008, 2.909, 18.313], [7.286, 9.801, 19.916], [8.475, 6.046, 13.08], [6.338, 6.131, 14.367], [2.071, 3.573, 18.259], [5.538, 6.962, 21.934], [7.426, 5.573, 17.849], [3.79, 0.554, 21.502], [3.759, 3.055, 14.407], [7.451, 9.35, 17.646], [3.817, 7.933, 17.532], [2.038, 8.392, 20.399], [9.039, 3.146, 20.419], [9.037, 4.52, 21.888], [2.04, 1.705, 21.938], [0.413, 10.147, 17.826], [5.539, 8.392, 20.399], [7.92, 2.13, 16.756], [3.308, 7.986, 13.094], [5.444, 0.263, 15.364], [7.794, 7.728, 14.739], [3.899, 4.624, 17.799], [3.869, 1.128, 17.905], [7.288, 5.812, 21.513], [3.788, 5.812, 21.513], [5.636, 8.557, 18.331], [9.038, 6.961, 21.934], [5.537, 9.766, 21.866], [0.61, 9.827, 15.901], [2.036, 4.52, 21.888], [5.54, 3.144, 20.42], [4.132, 1.85, 16.022], [7.523, 7.252, 16.726], [1.936, 0.917, 18.024], [0.288, 5.811, 21.512], [9.73, 7.831, 14.922], [3.787, 4.552, 19.934], [0.289, 0.555, 21.502], [6.367, 0.763, 17.222], [7.14, 1.686, 14.817], [3.868, 6.152, 13.503], [0.288, 4.553, 19.932], [5.538, 4.52, 21.887], [7.289, 4.554, 19.933], [1.9, 8.595, 18.25], [0.289, 2.03, 20.123], [9.041, 9.764, 21.867], [2.037, 6.961, 21.932], [4.484, 7.43, 15.676], [3.789, 7.276, 20.117], [0.288, 7.275, 20.115], [9.039, 8.391, 20.399], [9.615, 5.644, 17.693], [9.073, 2.997, 18.363], [2.041, 3.144, 20.419], [9.04, 1.704, 21.941], [7.288, 7.275, 20.116], [7.291, 2.03, 20.124], [8.972, 0.45, 17.395], [7.232, 4.025, 16.729], [0.128, 4.006, 17.731], [5.542, 1.704, 21.941], [2.04, 9.767, 21.867], [5.43, 5.878, 18.054], [9.24, 8.583, 18.311], [3.784, 9.8, 19.914], [4.285, 4.691, 15.646], [4.081, 9.917, 16.699], [6.995, 9.405, 15.594], [6.956, 5.002, 13.039], [0.277, 3.026, 14.499], [1.901, 8.199, 14.375], [0.238, 7.148, 18.08], [0.042, 4.474, 13.592], [8.811, 2.56, 11.815]]}, "structure_after_r2SCAN": {"cell_angstrom": [10.5, 10.5, 27.0], "elements": "Si O O O O Si O Si O O O O O O O O Si O O O O Si Si O Si Si Si Si O O O O O O O O O Si O O O Si Si O O O Si O Si Si Si Si O O Si O O O O O O O Si Si O O Si Si O Si O O O O O O O Hf O O O O O O Hf Hf Hf Hf Hf Hf Hf O O Hf Hf Hf Hf Hf Hf Hf Hf Hf Hf O O O O O Hf O O O Hf O O Hf O O O O O O O O O O O O O Hf O O Hf O O O O O Hf O O O O O O O O Ge Ge O Li O Li", "tags": "000001100110010111111111100010001000000110111110011101001001010011111110221112121112121112222121111112212212211121221112221222122211222211122112111111111", "positions_angstrom": [[9.438, 1.567, 7.195], [3.667, 6.087, 7.354], [10.252, 8.343, 5.574], [7.912, 2.169, 7.348], [0.241, 3.894, 8.476], [0.544, 8.872, 14.518], [7.452, 8.789, 12.867], [0.986, 3.529, 7.102], [6.335, 0.138, 7.109], [6.628, 5.411, 11.282], [6.114, 10.16, 10.879], [3.45, 8.221, 8.878], [4.907, 9.695, 5.217], [1.757, 2.208, 10.235], [9.073, 8.654, 8.074], [2.133, 0.685, 12.308], [1.056, 7.308, 10.906], [6.817, 1.962, 11.651], [1.284, 6.04, 9.869], [5.138, 1.542, 13.527], [2.377, 8.091, 11.338], [6.327, 6.786, 10.52], [6.618, 2.433, 13.272], [1.992, 3.072, 15.005], [10.464, 5.151, 9.488], [6.342, 1.71, 7.464], [2.511, 9.424, 8.287], [1.383, 8.343, 5.778], [10.364, 1.789, 13.291], [2.467, 2.821, 7.225], [5.47, 8.047, 7.158], [5.261, 2.635, 6.648], [5.688, 3.852, 13.354], [9.355, 0.16, 6.414], [1.267, 4.969, 6.428], [10.402, 2.577, 6.339], [9.43, 6.233, 8.814], [3.481, 10.419, 5.629], [10.253, 1.352, 8.589], [1.744, 10.268, 9.394], [5.432, 6.44, 9.229], [2.72, 5.62, 6.108], [6.09, 9.143, 12.142], [9.834, 4.654, 10.962], [6.081, 1.74, 9.082], [5.433, 7.77, 11.488], [2.836, 1.932, 11.451], [7.583, 8.795, 5.829], [6.082, 9.27, 6.294], [5.801, 1.23, 10.594], [4.803, 6.111, 14.684], [9.093, 7.71, 9.356], [2.229, 6.995, 5.344], [10.309, 0.679, 11.033], [9.071, 9.065, 6.485], [2.196, 9.582, 5.059], [8.0, 3.506, 13.072], [1.453, 8.596, 7.384], [3.56, 4.339, 5.441], [7.656, 7.63, 10.099], [3.37, 10.364, 7.27], [10.33, 8.199, 10.288], [4.518, 7.212, 8.166], [3.714, 2.834, 6.128], [0.133, 9.633, 13.129], [0.478, 6.67, 12.27], [0.519, 0.531, 12.503], [9.986, 5.43, 12.454], [3.0, 3.158, 12.436], [0.772, 1.006, 9.76], [4.22, 1.449, 10.8], [3.457, 1.497, 5.198], [0.374, 9.913, 19.691], [3.878, 2.139, 19.899], [2.825, 6.309, 17.282], [9.924, 3.036, 15.844], [4.922, 9.44, 13.288], [7.377, 0.667, 21.28], [5.121, 3.008, 18.089], [7.372, 9.913, 19.693], [8.58, 6.062, 13.022], [6.417, 6.179, 14.217], [2.156, 3.677, 18.048], [5.624, 7.074, 21.711], [7.504, 5.627, 17.642], [3.876, 0.666, 21.278], [3.862, 3.098, 14.26], [7.537, 9.434, 17.446], [3.893, 8.014, 17.31], [2.125, 8.504, 20.176], [9.126, 3.258, 20.195], [9.123, 4.632, 21.665], [2.126, 1.817, 21.715], [0.508, 10.263, 17.617], [5.625, 8.504, 20.175], [7.97, 2.206, 16.608], [3.423, 8.021, 13.003], [5.525, 0.292, 15.172], [7.908, 7.762, 14.587], [3.965, 4.718, 17.595], [3.985, 1.189, 17.731], [7.374, 5.924, 21.29], [3.874, 5.924, 21.289], [5.714, 8.65, 18.109], [9.124, 7.073, 21.711], [5.624, 9.878, 21.642], [0.69, 9.939, 15.691], [2.123, 4.632, 21.664], [5.626, 3.256, 20.196], [4.247, 1.898, 15.844], [7.596, 7.32, 16.544], [2.043, 1.013, 17.822], [0.374, 5.923, 21.288], [9.844, 7.848, 14.828], [3.873, 4.664, 19.71], [0.376, 0.667, 21.279], [6.431, 0.81, 17.058], [7.228, 1.713, 14.67], [3.942, 6.159, 13.31], [0.374, 4.665, 19.709], [5.625, 4.632, 21.664], [7.375, 4.666, 19.709], [1.987, 8.693, 18.029], [0.375, 2.142, 19.9], [9.128, 9.876, 21.644], [2.124, 7.073, 21.709], [4.542, 7.507, 15.42], [3.875, 7.387, 19.894], [0.374, 7.387, 19.892], [9.125, 8.503, 20.176], [9.684, 5.74, 17.48], [9.125, 3.134, 18.161], [2.127, 3.256, 20.195], [9.126, 1.816, 21.717], [7.375, 7.387, 19.893], [7.377, 2.142, 19.901], [9.057, 0.557, 17.215], [7.325, 4.126, 16.464], [0.208, 4.118, 17.536], [5.628, 1.816, 21.718], [2.126, 9.879, 21.644], [5.506, 5.967, 17.831], [9.339, 8.678, 18.088], [3.87, 9.912, 19.691], [4.364, 4.75, 15.46], [4.146, 9.973, 16.486], [7.105, 9.469, 15.396], [7.068, 5.018, 12.941], [0.395, 3.034, 14.403], [2.0, 8.215, 14.274], [0.269, 7.275, 17.843], [0.175, 4.5, 13.53], [8.926, 2.547, 11.702]]}, "run_times": ["melt and quench of 2 cells with the learned potential PET-MAD, 64 runs (153 atoms): 1,897 to 5,195 s each on 4 vCPUs (AMD EPYC, Intel Xeon).", "r²SCAN relaxation, 127 runs (153 atoms): 91 to 842 s each on 16 vCPUs (AMD EPYC, Intel Xeon).", "HSE06 single point, 4 runs (153 atoms): 380 to 517 s each on 16 vCPUs (AMD EPYC)."]}